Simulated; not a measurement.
{"formula": "Y4.5In1.5WO12", "space_group": "R-3", "property": "random alloy", "of": {"alloy": "(Y1-xInx)6WO12", "x": 0.25}, "method": {"name": "r²SCAN on a special quasirandom cell of 114 atoms, at 0 K and without the entropy of mixing; the gap is HSE06's without spin–orbit coupling, self-consistent on one k-point, plus what a dense mesh adds in the end members, and with degenerate band edges averaged", "program": "The DFT code, and icet 4.0 for the arrangement"}, "notes": ["Coordinates of k are in the reciprocal axes of the conventional cell."], "caution": "Some of these results are doubtful; see the notes after them.", "values": {"band_gap_eV": 4.54, "band_gap_with_spin_orbit_eV": 4.47, "gap_type": null, "bowing_at_this_x_eV": null, "end_members_gaps_in_this_structure_eV": {"Y6WO12": 4.56, "In6WO12": 3.7}, "mixing_energy_meV_per_atom": 8.6, "interaction_parameter_eV_per_shared_site": 0.145, "formation_energy_eV_per_atom": -3.197, "density_g_per_cm3": 6.24, "volume_Å3_per_atom": 13.27, "volume_above_vegards_law_percent": 0.6}, "structure": {"cell": {"a": 9.728, "c": 9.233}, "sites": [[{"Y": 0.75, "In": 0.25}, "18f", 0.0401, 0.2528, 0.645], ["W", "3a", 0, 0, 0], ["O", "18f", 0.0281, 0.2229, 0.3988], ["O", "18f", 0.0348, 0.181, 0.886]], "relaxed_in": "r²SCAN", "starting_structure": "one between the relaxed Y6WO12 and In6WO12, both begun in the structure of Y6WO12, which is a measured one from the Crystallography Open Database"}, "ground_state": {"method": "r²SCAN", "program": "dft", "energy_above_hull_meV_per_atom": 25}, "notes_on_the_results": {"notes": ["The gap lies 0.2 eV above the line between the end members', and may be too wide by about as much, since so small a cell lacks the larger clusters that would narrow it.", "The valence top has only 34% of its weight at zone-boundary point k = (0.5, 0.5, 0), unlike an end member's, so the gap counts as neither direct nor indirect. It may be narrower in a larger cell.", "The gap with spin–orbit coupling is HSE06's, less the 0.07 eV that the coupling takes from r²SCAN's gap in this cell.", "The bowing has no value, since a band edge is unlike the end members'. Taken as they stand, the gaps would give 0.33 eV.", "That figure is of the gap at zone-boundary point k = (0.5, 0.5, 0), which is 4.64 eV in Y6WO12 and 4.50 in In6WO12.", "Among measured and predicted phases the hull is of Y6WO12 (R-3), In2O3 (Ia-3) and Y2WO6 (P2/c), and lies 16 meV per atom below the end members in this structure, from which the mixing energy is taken.", "The structure is the supercell's average, in Y6WO12's symmetry, and the atoms lie up to 0.36 Å from its sites. A learned potential took the relaxation's first steps, and DFT finished it.", "The formation energy is relative to tetragonal In, hcp Y (ferromagnetic in r²SCAN, unlike the real metal; the moments lower that metal by about 40 meV per Y atom), bcc W and O₂ molecules."], "on_the_method": {"known_error": "In our tests on 35 oxides of early transition metals to which it gave over 4 eV, HSE06's gap was always wider than the measured one, mostly an edge of absorption, by 1.0 eV on average."}}, "run_times": {"this_property": ["r²SCAN single point (19 atoms, 54 k-points, spin-polarised): 3 s on one H100 GPU.", "r²SCAN single point, 2 runs (19 atoms): 7 s (3×3×3 k-mesh) and 14 s (160 k-points) on 4 vCPUs.", "r²SCAN relaxation (19 atoms, 54 k-points, 5 steps): 10 s on 16 vCPUs (AMD EPYC).", "r²SCAN single point with band energies, 2 runs (19 atoms, 54 k-points): 7 s (bands at 63 k-points) and 8 s (bands at 53 k-points) on 16 vCPUs (AMD EPYC).", "r²SCAN single point with band energies (19 atoms, 54 k-points, bands at 15 k-points): 10 s on 4 vCPUs (AMD EPYC).", "r²SCAN+SOC single point with band energies (19 atoms, 3×3×3 k-mesh, bands at 12 k-points): 10 s on 16 vCPUs (AMD EPYC).", "The learned potential PET-MAD, first guess at the structure, which DFT may not use (19 atoms): 14 s on 4 vCPUs (Intel Xeon).", "r²SCAN single point, 5 runs (19 atoms): from 11 s (48 k-points) to 18 s (54 k-points, spin-polarised) on 4 vCPUs, summing to 70 s.", "r²SCAN relaxation, 2 runs: 7 s (19 atoms, 54 k-points, 4 steps) and 86 s (114 atoms, 2×2×2 k-mesh, 7 steps) on 16 vCPUs (AMD EPYC).", "r²SCAN relaxation, 2 runs (19 atoms): 9 s (28 k-points, 2 steps) and 19 s (54 k-points, 8 steps) on 4 vCPUs (AMD EPYC).", "r²SCAN single point with band energies, 2 runs: 9 s (19 atoms, 54 k-points, bands at 62 k-points) and 59 s (114 atoms, 1 k-point, bands at 13 k-points) on 16 vCPUs (AMD EPYC).", "r²SCAN single point with band energies, 3 runs (19 atoms, bands at 6 k-points): from 6 s (6 k-points) to 8 s (54 k-points) on 4 vCPUs (AMD EPYC), summing to 21 s.", "The learned potential PET-MAD, relaxations of the shaken end members, with the choice of their supercell (114 atoms): 49 s on 4 vCPUs (Intel Xeon).", "HSE06 single point with band energies, 4 runs (19 atoms, bands at 6 k-points): from 19 s (3×3×3 k-mesh) to 40 s (6 k-points) on 16 vCPUs (AMD EPYC), summing to 2.1 min.", "icet and the learned potential PET-MAD, search for a special quasirandom structure, and its relaxation to start DFT from (114 atoms): 2.7 min on 4 vCPUs (AMD EPYC).", "r²SCAN+SOC single point with band energies, 2 runs: 8 s (19 atoms, 6 k-points, bands at 6 k-points) and 55 s (114 atoms, 1 k-point, bands at 1 k-point) on 16 vCPUs (AMD EPYC).", "r²SCAN+SOC single point with band energies (19 atoms, 6 k-points, bands at 6 k-points): 19 s on 4 vCPUs (AMD EPYC).", "HSE06 single point with unfolded bands (114 atoms, 1 k-point, bands at 6 k-points): 39 min on 16 vCPUs (AMD EPYC).", "Together these used 13 vCPU-hours and 3 s of an H100.", "Of these, the runs added for a random alloy's supercell (methods run: r²SCAN, a learned potential, HSE06, r²SCAN+SOC) used 13 vCPU-hours and 3 s of an H100.", "A calculation may also rest on runs that weren't added for it.", "Its runs, timed or not, include those on its pure end members."]}}